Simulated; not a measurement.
{"formula": "Na3PO2S2", "space_group": "Pbca", "property": "relaxed structure and formation energy", "method": {"name": "r²SCAN", "program": "dft", "known_error": "On compounds other than oxides and halides in our tests, it missed measured formation enthalpies by 0.06 eV per atom and volumes by 1.6% on average. Its competing phases and elements may have used any of our builds. Put on one zero, their energies agreed within 0.13 meV per atom in nine of ten, but about one magnetic run in fifty ended in another state."}, "notes": ["A learned potential took the relaxation's first steps, and DFT finished it. No distortion of lower symmetry was looked for, except any that an order of spins or orbitals brings, so the crystal may be unstable against one.", "The hull is built from a list of measured and predicted phases of these elements, in the same method. Most of those were relaxed by a learned potential and then loosely by DFT, which in a few left the potential's cell as it was.", "A label such as Na1 counts that element's sites, in the structure's order.", "The formation energy is relative to bcc Na, black P (measured enthalpies usually start from red P or else from white P, which lies higher), O₂ molecules and orthorhombic S₈.", "Our list of phases has no other structure of this formula, so none was compared.", "The gap in r²SCAN is typically 20 to 30% too narrow, by our tests."], "structure": {"cell": {"a": 5.843, "b": 17.423, "c": 11.295}, "sites": [["Na", "8c", 0.1445, 0.0561, 0.1709], ["Na", "8c", 0.1906, 0.7378, 0.1196], ["Na", "8c", 0.2333, 0.5915, 0.8772], ["P", "8c", 0.1726, 0.11, 0.4408], ["O", "8c", 0.0883, 0.6157, 0.0618], ["O", "8c", 0.2387, 0.5423, 0.3679], ["S", "8c", 0.1871, 0.71, 0.3753], ["S", "8c", 0.2265, 0.6, 0.6168]], "relaxed_in": "r²SCAN", "before_relaxation": {"source": "a measured one from the Crystallography Open Database", "space_group": "Pbca", "cell": {"a": 5.866, "b": 17.536, "c": 11.304}, "sites": [["Na", "8c", 0.1537, 0.0537, 0.1725], ["Na", "8c", 0.192, 0.7356, 0.1191], ["Na", "8c", 0.2388, 0.5915, 0.8784], ["P", "8c", 0.1783, 0.11, 0.4427], ["O", "8c", 0.0864, 0.6153, 0.0623], ["O", "8c", 0.234, 0.5424, 0.3695], ["S", "8c", 0.1884, 0.7089, 0.3759], ["S", "8c", 0.2266, 0.6024, 0.6161]]}}, "values": {"formation_energy_eV_per_atom": -1.735, "energy_above_hull_meV_per_atom": 4, "cohesive_energy_eV_per_atom": 4.01, "band_gap_eV": 4.02, "gap_is_direct": true, "least_direct_gap_eV": 4.02, "density_g_per_cm3": 2.26, "volume_Å3_per_atom": 17.97, "magnetic_order": "none", "dimensions_of_bonding": 3, "is_polar": false, "nearest_neighbours_Å": {"P–O": 1.53, "P–S": 2.06, "Na–O": 2.24}, "neighbours": {"Na1": "3 O (1 at 2.24, 1 at 2.29 and 1 at 2.34 Å) and 1 S at 2.83 Å [NaO₃S, with angles of 91 to 129°; 1 more S at 3.35 Å]", "Na2": "1 O at 2.30 Å and 5 S at 2.83 to 2.98 Å [NaOS₅ octahedron, angles 66 to 104°]", "Na3": "2 O at 2.29 and 2.34 Å (104° apart) and 3 S (1 at 2.89, 1 at 2.95 and 1 at 2.97 Å) [distorted NaO₂S₃ square pyramid; 1 more S at 3.47 Å]", "P": "2 O at 1.53 Å (112° apart) and 2 S at 2.06 and 2.08 Å", "O1 and O2": "1 P at 1.53 Å and 3 Na at 2.24 to 2.34 Å", "S1": "1 P at 2.06 Å and 4 Na at 2.90 to 2.98 Å", "S2": "1 P at 2.08 Å and 5 Na at 2.83 to 2.97 Å"}, "shortest_distances_of_other_pairs_Å": {"Na–P": 3.15, "Na–Na": 3.36}, "lowest_mixture_of_other_formulas": [{"formula": "Na3POS3", "space_group": "Cmc2_1", "share_of_atoms": 0.5, "formation_energy_eV_per_atom": -1.407, "structure_is_from": "the Materials Project"}, {"formula": "Na3PO3S", "space_group": "R3c", "share_of_atoms": 0.5, "formation_energy_eV_per_atom": -2.072, "structure_is_from": "the Materials Project"}], "energy_above_that_mixture_meV_per_atom": 4}, "measured": ["Measured at an unlisted temperature: a = 5.866 Å, b = 17.536 Å and c = 11.304 Å (Pompetzki et al., Solid State Sciences 5, 1439, 2003; COD 1536699). The relaxed volume is 1.1% smaller. In the measured cell, the relaxed fractional coordinates put every atom within 0.08 Å of its measured place.", "Measured: volume 18.17 Å³/atom (diffraction)."], "notes_on_the_results": {"notes": ["Through its 3 O and 1 S, Na1 shares edges with 2 Na, and corners with 6 Na (Na–O/S–Na 95 to 161°) and 4 P. Through its 1 O and 5 S, Na2 shares edges with 4 Na and 2 P, and corners with 10 Na (Na–O/S–Na 89 to 161°) and 2 P. Through its 2 O and 3 S, Na3 shares edges with 4 Na and 1 P, and corners with 8 Na (Na–O/S–Na 89 to 174°) and 3 P. Through its 2 O and 2 S, P shares edges with 3 Na, and corners with 9 Na.", "The relaxed crystal is itself among the listed phases, one from the Materials Project, and the Materials Project or the COD lists a sample in its space group.", "No moments survive from a start with parallel spins.", "The band gap is direct, at Γ."]}, "run_times": {"relaxation_and_ground_state": ["The learned potential PET-MAD, first guess at the structure, which DFT may not use (64 atoms): 14 s on 4 vCPUs (Intel Xeon).", "r²SCAN single point, 2 runs (64 atoms): 21 s (40 k-points) and 22 s (8 k-points, spin-polarised) on 16 vCPUs (AMD EPYC).", "r²SCAN relaxation (64 atoms, 8 k-points, 6 steps): 23 s on 16 vCPUs (AMD EPYC).", "r²SCAN single point with band energies, 2 runs (64 atoms, 8 k-points): 26 s (bands at 9 k-points) and 33 s (bands at 26 k-points) on 16 vCPUs (AMD EPYC).", "Together these used 34 vCPU-minutes."]}}